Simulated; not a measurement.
{"formula": "AgMg2AlTe4", "space_group": "I-42m", "property": "point defect", "of": {"defect": "Li on Mg's site"}, "method": {"name": "HSE06 supercell at one k-point, with the atoms held where r²SCAN+rVV10 left them after a search in PBEsol, and corrected for its size", "program": "VASP 6.6.1, with our DFT code for the band gap and the permittivities, and pydefect 0.10.1 for the correction", "known_error": "Only two deep acceptors' levels were checked, which were 0.06 and 0.13 eV deeper than measured; it binds localised holes less deeply than our study in r²SCAN, by up to 2 eV in the widest gaps."}, "notes": ["Charges from +1 to −1 were calculated, in a supercell of 48 atoms whose images lie 11.9 Å apart. There, at one mean-value k-point, away from Γ, VASP relaxed nine defect structures with PBEsol, and then, with r²SCAN+rVV10, the best at each charge that the defect held. A relaxation stops, often at its first step in the second functional, once it is predicted to gain under 4 meV more in the first or 8 meV in the second, and that gain is counted. One that runs out of steps may have up to 50 meV left. The size correction (after Kumagai and Oba) uses a static permittivity of 8.0 to 8.1 by axis.", "Only the nearest neighbours are listed, so longer bonds may be left out.", "The remaining notes are on the crystal's structure and ground state.", "r²SCAN+rVV10 puts Cu's and Ag's filled d levels too high, so such a compound's gap is typically 0.6 to 1.1 eV too narrow, and can close.", "With spin–orbit coupling a gap in r²SCAN+rVV10 is usually too narrow, so it needn't be nearer the real one than the gap without."], "caution": "Some of these results are doubtful; see the notes after them.", "values": {"host_band_gap_eV": 2.68, "stable_charges": [0, -1], "further_charges_may_be_stable": true, "transition_levels": [{"charges": "0/-1", "above_valence_band_eV": null, "below_conduction_band_eV": null}]}, "structure": {"cell": {"a": 6.402, "c": 12.414}, "sites": [["Ag", "2a", 0, 0, 0], ["Mg", "4d", 0, 0.5, 0.25], ["Al", "2b", 0, 0, 0.5], ["Te", "8i", 0.2378, 0.2378, 0.3794]], "relaxed_in": "r²SCAN+rVV10", "starting_structure": "a calculated one from the Alexandria database"}, "ground_state": {"method": "r²SCAN+rVV10", "program": "our DFT code", "energy_above_hull_meV_per_atom": 6, "magnetic_order": "none"}, "notes_on_the_results": {"notes": ["VASP then ran HSE06 on three of the defect's structures and on the perfect cell, with the atoms held. Those are the states that were stable in r²SCAN or might become so, and the hybrid hasn't tested any other charge. The valence-band top is the perfect cell's highest level, moved by r²SCAN's step from its k-point to the true top, and the gap of 2.7 eV is HSE06's by our DFT code. These values leave out spin–orbit coupling, which narrows the ground state's gap by 0.19 eV.", "As the Fermi level rises through the gap, the defect's charge goes from 0 to −1. (0/−1) isn't settled: at a charge of 0, the study in r²SCAN, with self-interaction taken out, traps its hole, and the hybrid binds it less than that study does, and by under 0.6 eV if at all, on a structure from that study. It isn't known whether the defect can turn positive.", "Counting from the valence-band top, the study from r²SCAN+rVV10's energies, in the same gap, has (0/−1) at 0.48 eV. That study's energy at a charge of 0 isn't plain r²SCAN's, whose self-interaction tends to spread a carrier. The trapped hole's energy is taken from its orbital, as calculated in the same structure without that carrier.", "At a charge of −1, it has 4 Te at 2.71 Å, where Mg had 4 Te at 2.78 Å.", "With self-interaction taken out, the study in r²SCAN traps a hole 0.48 eV from the valence-band top, at a charge of 0. Methods can differ by half an eV or more on such a carrier, even on one structure.", "These further numbers aren't settled. A state at a charge of 0 isn't counted, since a carrier is bound less than in r²SCAN with its self-interaction taken out. If it is counted, then by HSE06's own states, at 0 and −1, (0/−1) lies 0.24 eV above the valence-band top. At a charge of 0 another structure lies 0.01 eV lower, but there a carrier has a wide orbital, which in so small a cell gains too much by exchange with itself.", "No starting structure put a second hole into the first one's distortion, so a state with two may lie lower than any here, which would deepen its level or add one.", "HSE06 often makes so wide a gap too narrow, by a few tenths of an eV or, in the widest, by over 2 eV, so levels may lie further from one edge or both than is given, and one just inside the true gap may be missed."]}, "run_times": {"this_property": ["Our DFT code, r²SCAN single point, 2 runs (8 atoms): 10 s (36 k-points) and 26 s (147 k-points) on 4 vCPUs.", "Our DFT code, r²SCAN single point with band energies, 3 runs (8 atoms): from 5 s (75 k-points, bands at 4 k-points) to 17 s (36 k-points, bands at 39 k-points) on 4 vCPUs (Intel Xeon 6975P-C), summing to 30 s.", "Our DFT code, HSE06 single point with band energies (8 atoms, 75 k-points, bands at 3 k-points): 78 s on 16 vCPUs (AMD EPYC).", "Our DFT code, r²SCAN DFPT Γ-point phonons, permittivity and Born charges with their ground state (8 atoms, 75 k-points, 7×7×7 k-mesh for the density and further k-points of its own for the field's response): 43 s on 16 vCPUs (AMD EPYC).", "pydefect, finite-size charge corrections, 16 runs: 2 to 4 s each on 4 vCPUs (AMD EPYC), summing to 37 s.", "Its runs, timed or not, include those on the perfect crystal, and the semilocal search for the defect's structures."]}}